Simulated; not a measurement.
{"formula": "B4C", "space_group": "Cm", "property": "point defect", "of": {"defect": "P on C's site", "site": ["C", "2a", 0.1965, 0, 0.9945]}, "method": {"name": "HSE06 supercell at one k-point, with the atoms relaxed from where r²SCAN left them after a search in PBEsol, and corrected for its size, with r²SCAN's changes of energy in a larger supercell of 315 atoms", "program": "VASP 6.6.1, with our DFT code for the band gap and the permittivities, and pydefect 0.10.1 for the correction", "known_error": "Twenty donors' levels were 0.13 eV from measured ones on average, but the eight deeper than 0.1 eV were 0.3 off and the worst 1.2; those tests had no larger supercell and no relaxation in the hybrid."}, "notes": ["Only the nearest neighbours are listed, so longer bonds may be left out. An element's sites are numbered in the order in which the structure lists them.", "The remaining notes are on the crystal's structure and ground state.", "The gap in r²SCAN is typically 20 to 30% too narrow, by our tests."], "caution": "Some of these results are doubtful; see the notes after them.", "structure": {"cell": {"a": 8.753, "b": 5.594, "c": 5.045, "beta": 118.8}, "sites": [["B", "2a", 0, 0, 0], ["B", "2a", 0.1853, 0, 0.6569], ["B", "2a", 0.3835, 0, 0.6313], ["B", "2a", 0.694, 0, 0.8085], ["B", "4b", 0.0249, 0.1625, 0.324], ["B", "4b", 0.1327, 0.2567, 0.1186], ["B", "4b", 0.251, 0.2543, 0.5142], ["B", "4b", 0.3567, 0.161, 0.3041], ["C", "2a", 0.1965, 0, 0.9945], ["C", "2a", 0.5729, 0, 0.9234], ["C", "2a", 0.8176, 0, 0.701]], "relaxed_in": "r²SCAN", "starting_structure": "a calculated one from the Alexandria database"}, "values": {"host_band_gap_eV": 3.79, "stable_charges": [1, -1], "transition_levels": [{"charges": "+1/-1", "above_valence_band_eV": 3.06, "below_conduction_band_eV": 0.73}]}, "ground_state": {"method": "r²SCAN", "program": "our DFT code", "energy_above_hull_meV_per_atom": 0, "magnetic_order": "none"}, "notes_on_the_results": {"notes": ["Charges from +1 to −3 were calculated, in a supercell of 120 atoms whose images lie 10.1 Å apart. There, at one mean-value k-point, away from Γ, VASP relaxed 48 defect structures with PBEsol, and then, with r²SCAN, the best at each charge that the defect held. A relaxation stops, often at its first step in the second functional, once it is predicted to gain under 4 meV more in the first or 8 meV in the second, and that gain is counted. One that runs out of steps may have up to 50 meV left. The size correction (after Kumagai and Oba) uses a static permittivity of 7.3 to 8.2 by axis. Each of three sites of C had its own search through the charges. The numbers here are for the site C1, on which the defect costs least in r²SCAN, to within 0.05 eV, at a charge of −1.", "VASP then relaxed the perfect cell and five of the defect's structures in HSE06, on the same lattice. The perfect cell's atoms hardly moved. The valence-band top is the perfect cell's highest level, moved by r²SCAN's step from its k-point to the true top. The gap of 3.79 eV is HSE06's by our DFT code on r²SCAN's structure, less the 0.01 eV by which relaxing narrowed it at the cell's k-point.", "With r²SCAN, VASP also relaxed the states that are stable or nearly so in a larger supercell, of 315 atoms whose images lie 13.3 Å apart, and corrected them likewise. That changed their energies by −0.06 eV at +1, −0.08 eV at 0 and −0.12 eV at −1. HSE06 wasn't run in that cell, and its energies at those charges are given the same changes.", "As the Fermi level rises through the gap, the defect's charge goes from +1 to −1. (+1/−1) lies 3.06 eV above the valence-band top and 0.73 eV below the conduction-band bottom. It takes more than one electron at once (negative U), and there the charge 0 lies 0.23 eV higher.", "Counting from the valence-band top, the study from r²SCAN's energies, in HSE06's gap of 3.80 eV on r²SCAN's structure, has (+1/−1) at 3.08 eV.", "At a charge of +1, it has 6 B at 1.82 to 1.96 Å, where C had 6 B at 1.66 to 1.76 Å. At a charge of −1, it has 6 B at 1.80 to 2.17 Å, where C had 6 B at 1.66 to 1.76 Å, and lies 0.5 Å off the site.", "At a charge of −3 it can rearrange, but the best such structure that was found misses being stable by 0.50 eV where it comes nearest: it has 6 B at 1.86 to 2.19 Å, where C had 6 B at 1.66 to 1.76 Å, and lies 0.7 Å off the site.", "The defect's own relaxation in HSE06 gained 0.01 eV at +1, 0.01 eV at 0, 0.02 eV at −1, 0.02 eV at −2 and 0.02 eV at −3.", "The following capture's numbers are only for information, and aren't settled, since one of its two states isn't counted as stable. At a charge of −1 the defect can capture a hole from the valence-band top, which frees 2.83 eV. The atoms then move, by 1.8 amu^½ Å in mass-weighted distance, and give 0.78 eV to phonons, so the emission peaks at 2.05 eV. Of that relaxation, 0.04 eV is the correction for the cell's size, mostly for the ions' polarisation beyond it. The motion and its forces are only those within the cell. By the forces that set off that motion, the phonons' mean energy is 69 meV, and so the Huang–Rhys factor is 11. That makes the band 0.55 eV wide at half its height in the cold, and 0.59 eV at 300 K. The two states' parabolas cross 1.4 eV up, which is the classical barrier to capture without light. Any error in HSE06's gap passes into these energies. This capture is at the level (0/−1), 2.83 eV above the valence-band top and 0.96 eV below the conduction-band bottom. That isn't among the levels above, since the state at a charge of 0 misses being stable by 0.23 eV where it comes nearest. In that state, with one unpaired electron and 34% of the atoms' spin on one B, it has 6 B at 1.81 to 2.06 Å, where C had 6 B at 1.66 to 1.76 Å.", "The levels on the other sites are only for information, and are from r²SCAN's energies in the first supercell, counted from HSE06's valence-band top. On C2 it costs 1.45 eV more in mid-gap, and has (+1/0) at 2.79 eV; (0/−1) at 3.43 eV. On C3 it costs 1.77 eV more in mid-gap, and has (+1/0) at 2.64 eV; (0/−1) at 3.49 eV.", "HSE06 often makes so wide a gap too narrow, by a few tenths of an eV or, in the widest, by over 2 eV, so levels may lie further from one edge or both than is given, and one just inside the true gap may be missed."]}, "run_times": {"this_property": ["Our DFT code, r²SCAN single point (15 atoms, 80 k-points): 5 s on 4 vCPUs (AMD EPYC).", "Our DFT code, HSE06 single point with band energies (15 atoms, 60 k-points, bands at 4 k-points): 23 s on 16 vCPUs (AMD EPYC).", "Our DFT code, r²SCAN single point with band energies (15 atoms, 180 k-points, bands at 4 k-points): 7 s on 4 vCPUs (AMD EPYC).", "Our DFT code, r²SCAN DFPT Γ-point phonons, permittivity and Born charges with their ground state (15 atoms, 80 k-points, 80-point k-mesh for the density and further k-points of its own for the field's response): 17 s on 16 vCPUs (AMD EPYC).", "pydefect, finite-size charge corrections, 54 runs: 2 to 3 s each on 4 vCPUs, summing to 2.2 min.", "Its runs, timed or not, include those on the perfect crystal, and the semilocal search for the defect's structures."]}}